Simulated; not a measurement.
{"formula": "AgC3O5N5", "space_group": "P2_1/c", "property": "point defect", "of": {"defect": "O vacancy", "site": ["O", "4e", 0.0969, 0.6635, 0.4681]}, "method": {"name": "DD-RSH-CAM supercell at one k-point, with the atoms held where r²SCAN left them after a search in PBEsol, and corrected for its size", "program": "VASP 6.6.1, with our DFT code for the band gap and the permittivities, and pydefect 0.10.1 for the correction", "known_error": "Seven anion vacancies' levels were 0.2 eV from measured ones on average."}, "notes": ["Charges from +2 to −2 were calculated, in a supercell of 112 atoms whose images lie 10.2 Å apart. There, at one mean-value k-point, away from Γ, VASP relaxed ten defect structures with PBEsol, and then, with r²SCAN, the best at each charge that the defect held. A relaxation stops, often at its first step in the second functional, once it is predicted to gain under 4 meV more in the first or 8 meV in the second, and that gain is counted. One that runs out of steps may have up to 50 meV left. The size correction (after Kumagai and Oba) uses a static permittivity of 4.0 to 5.4 by axis. Of three sites it is on the one that is lowest at a charge of 0, by 0.07 and 1.78 eV in PBEsol. Its other charges were started only there, and on another site its levels may differ. Of the five sites that O has, only three were calculated.", "In our tests on nine oxides of Zn, Cd or main-group metals, DD-RSH-CAM's gap was always wider than the measured one, by 0.7 eV on average. So this gap may be too wide, and levels may lie nearer one edge or both than is given.", "The remaining notes are on the crystal's structure and ground state.", "r²SCAN puts Cu's and Ag's filled d levels too high, so such a compound's gap is typically 0.8 to 1.5 eV too narrow, and can close."], "caution": "Some of these results are doubtful; see the notes after them.", "structure": {"cell": {"a": 10.09, "b": 5.091, "c": 14.322, "beta": 103.53}, "sites": [["Ag", "4e", 0.1285, 0.1582, 0.1314], ["C", "4e", 0.2149, 0.5266, 0.3564], ["C", "4e", 0.3201, 0.1505, 0.8413], ["C", "4e", 0.4531, 0.2052, 0.9017], ["O", "4e", 0.0546, 0.66, 0.7954], ["O", "4e", 0.0969, 0.6635, 0.4681], ["O", "4e", 0.1786, 0.6768, 0.2042], ["O", "4e", 0.2292, 0.1791, 0.9966], ["O", "4e", 0.4241, 0.0526, 0.2781], ["N", "4e", 0.1456, 0.6885, 0.2831], ["N", "4e", 0.1771, -0.008, 0.9428], ["N", "4e", 0.3056, 0.1994, 0.2656], ["N", "4e", 0.4714, 0.5977, 0.5139], ["N", "4e", 0.4882, 0.6112, 0.1387]], "relaxed_in": "r²SCAN", "starting_structure": "a measured one from the Crystallography Open Database"}, "values": {"host_band_gap_eV": 4.52, "stable_charges": [1, 0], "transition_levels": [{"charges": "+1/0", "above_valence_band_eV": 1.24, "below_conduction_band_eV": 3.28}]}, "ground_state": {"method": "r²SCAN", "program": "our DFT code", "energy_above_hull_meV_per_atom": 906, "magnetic_order": "none"}, "notes_on_the_results": {"notes": ["VASP then ran DD-RSH-CAM on three of the defect's structures and on the perfect cell, with the atoms held. Those are the states that were stable in r²SCAN or might become so, and the hybrid hasn't tested any other charge. The valence-band top is the perfect cell's highest level, moved by r²SCAN's step from its k-point to the true top, and the gap of 4.5 eV is DD-RSH-CAM's by our DFT code. DD-RSH-CAM's share of exact exchange falls from 100% at short range to 30% at long range, which is the inverse of the crystal's electronic permittivity, and is half way between at 0.4 Å.", "As the Fermi level rises through the gap, the defect's charge goes from +1 to 0. (+1/0) lies 1.24 eV above the valence-band top and 3.28 eV below the conduction-band bottom. No negative state was found to be stable in the gap.", "Counting from the valence-band top, the study from r²SCAN's energies, in HSE06's gap of 2.7 eV, has (+1/0) at 0.73 eV. That puts (+1/0) 1.96 eV below HSE06's conduction-band bottom.", "At a charge of 0, its nearest N (at first 1.25 Å away) moves about 0.05 Å inwards. At a charge of +1, with one unpaired electron and 54% of the atoms' spin on one O, its nearest N (at first 1.25 Å away) moves by under 0.05 Å on average.", "At a charge of +1, DD-RSH-CAM leaves a force of 3.3 eV/Å, net of any in the perfect cell, on an atom, so that state might gain up to some tenths of an eV by relaxing."]}, "run_times": {"this_property": ["Our DFT code, r²SCAN DFPT permittivity and Born charges with their ground state (56 atoms, 36 k-points, further k-points of its own for the field's response): 2.0 min on 16 vCPUs (AMD EPYC).", "Our DFT code, RPA@r²SCAN dielectric matrix at one q-point with its ground state (56 atoms, 2 k-points, 2,984 empty bands, 100 eV screening cutoff): 6.3 min on 16 vCPUs (AMD EPYC).", "Our DFT code, DD-RSH-CAM single point (56 atoms, 18 k-points): 6.3 min on 32 vCPUs (Intel Xeon).", "Our DFT code, DD-RSH-CAM's screened stand-in single point with band energies (56 atoms, 18 k-points, bands at 4 k-points): 8.6 min on 32 vCPUs (AMD EPYC).", "Our DFT code, r²SCAN single point (56 atoms, 18 k-points): 10 s on 16 vCPUs (AMD EPYC).", "Our DFT code, HSE06 single point with band energies (56 atoms, 18 k-points, bands at 4 k-points): 7.4 min on 32 vCPUs (AMD EPYC).", "Our DFT code, r²SCAN single point with band energies (56 atoms, 30 k-points, bands at 4 k-points): 18 s on 16 vCPUs (AMD EPYC).", "Our DFT code, r²SCAN DFPT Γ-point phonons, permittivity and Born charges with their ground state (56 atoms, 36 k-points, further k-points of its own for the field's response): 6.7 min on 16 vCPUs (AMD EPYC).", "pydefect, finite-size charge corrections, 11 runs: 2 to 3 s each on 4 vCPUs (AMD EPYC), summing to 31 s.", "Its runs, timed or not, include those on the perfect crystal, and the semilocal search for the defect's structures."]}}